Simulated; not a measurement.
{"formula": "LuFe2B2", "space_group": "I4/mmm", "property": "magnetocrystalline anisotropy and orbital moments", "method": {"name": "r²SCAN with spin–orbit coupling, in the projected form, by second variation, summed by tetrahedra", "program": "dft", "known_error": "On 20 ferromagnetic metals in our tests, given their measured structures and orders, it had the measured easy direction for 16 and the anisotropy constant within a factor of two for 10, but another order can reverse its sign. r²SCAN has no unique form for spins that can tilt. On 60 random magnets with small cells, in the DFT code but with smearing, older PAW data and coarser k-meshes, the spin–orbit part in its multicollinear form, which we trust less, differed from the projected form's by a median of 21%, and had the other sign for 6. In the projected form, second variation came within 10% of self-consistent runs for 56 of the 58 of those that had both."}, "notes": ["These values belong to the calculated collinear order, which may well not be the real one, and another order would have others.", "The anisotropy field is 2K/M, the magnetic hardness is √(K/μ₀M²), and the bound on the energy product is for a coercivity as large as that field.", "The anisotropy is for 0 K, and includes the dipolar energy. We haven't tested the orbital moments against measurements.", "The remaining notes are on the crystal's structure and ground state.", "r²SCAN puts the magnetic metals Cr, Fe and Co too low in energy beside many of their compounds, so one that has been made can seem unstable, most of all where that element is among its competing phases.", "r²SCAN can give a metal moments that are too large, or that the real one lacks, and can choose the wrong order."], "values": {"anisotropy_constant_MJ_per_m3": 3.7, "anisotropy_energy_meV_per_magnetic_atom": 0.63, "easy_axis": "c", "direction_is_clear_of_the_k_point_error": true, "anisotropy_field_T": 13, "magnetic_hardness_parameter": 3.05, "bound_on_the_energy_product_kJ_per_m3": 100, "spin_magnetisation_T": 0.71, "orbital_moments_μB": {"spins along c": {"Lu": 0.01, "Fe": 0.033, "B": -0.004}, "spins along a": {"Lu": -0.006, "Fe": 0.043, "B": -0.003}}}, "structure": {"cell": {"a": 3.436, "c": 9.322}, "sites": [["Lu", "2a", 0, 0, 0], ["Fe", "4d", 0, 0.5, 0.25], ["B", "4e", 0, 0, 0.394]], "relaxed_in": "r²SCAN", "starting_structure": "a calculated one from the Materials Project"}, "ground_state": {"method": "r²SCAN", "program": "dft", "energy_above_hull_meV_per_atom": 43, "magnetic_order": "ferromagnetic"}, "notes_on_the_results": {"notes": ["Spin–orbit coupling is added to the collinear state by second variation. In r²SCAN the spin moments within atomic spheres are Lu −0.06, Fe 1.89, B −0.12 μB.", "The easy axis is c. Spins at right angles to it, along a, cost 0.63 meV per magnetic atom more, so K = 3.70 MJ/m³, to within about 0.04 from the k-points and how they are summed.", "In meV per magnetic atom, the energy along a less that along c is made of +0.69 from spin–orbit coupling in second variation with smearing, +0.00 from removing the smearing and −0.05 from the dipolar fields between the atoms (without a sample's shape). Half the change in each element's spin–orbit energy is Lu +0.26, Fe +0.41, B +0.00. That splits what two elements cause together equally between them, and would add up to the first part if second order were exact.", "Orbital moments are means over a site's atoms, projected on orthogonalised (Löwdin) atomic orbitals, in second variation, and positive where parallel to the atom's spin.", "The dipolar part is summed over the spin density of the run without spin–orbit coupling. It leaves out each atom's field on itself, taking an atom to be all the points that lie nearest to it.", "In its projected form, r²SCAN sees the spin density only along the direction that is being tested, so a tilt of the spins away from that direction has no exchange field.", "The finest k-mesh has 6,912 points. The directions' energies are summed on it by tetrahedra, which have no smearing but converge more slowly with the k-mesh. The density, the spin and orbital moments and the elements' shares have a Gaussian smearing of 0.1 eV. The PAW data and the cutoff, of 561 eV, are the defaults of the DFT code."]}, "run_times": {"this_property": ["r²SCAN single point (5 atoms, 864 k-points, spin-polarised): 14 s on 4 vCPUs (Intel Xeon).", "NumPy and SciPy, dipolar sum over the spin density: 3 s on 4 vCPUs (Intel Xeon).", "r²SCAN single point with force-theorem magnetic anisotropy, continued from the converged state (5 atoms, 864 k-points, 6,912-point k-mesh for the non-self-consistent bands, spin-polarised): 1.7 min on 4 vCPUs (Intel Xeon).", "Together these used 7.9 vCPU-minutes."]}}